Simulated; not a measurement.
{"formula": "Mg6ZrS8", "space_group": "Fm-3m", "property": "Seebeck coefficient against doping and temperature", "of": {"carriers": "holes"}, "method": {"name": "Boltzmann equation at a constant relaxation time, on HSE06's bands with spin–orbit coupling, as our own script fitted them to its levels and r²SCAN's", "program": "The DFT code and BoltzTraP2 26.3.1", "known_error": "In our only tests with gaps over 1 eV in r²SCAN, on three oxides and TiCoSb, whose gaps reach 2.2 eV, it fell short of all 14 measured coefficients, typically by a third."}, "notes": ["BoltzTraP2 interpolated the bands from 107 k-points that symmetry leaves distinct, and misses further points near the edges by about 1 meV.", "Each mass is that of one parabolic band with as many holes and the same conductivity or Seebeck coefficient.", "While one sign of carrier conducts, the coefficient depends on how the relaxation time changes with energy, and not on its length. The second set of values has scattering in proportion to the density of states, which in doped crystals missed measurements by more, nearly always falling short, and sometimes had the wrong sign.", "Doping only moves the Fermi level in the static crystal's bands, which is crude at 10²¹ per cm³. Phonon drag and polarons are left out, and whether the crystal can be so doped or so heated isn't calculated.", "The remaining notes are on the crystal's structure and ground state.", "The gap in r²SCAN is typically 20 to 30% too narrow, by our tests."], "caution": "Some of these results are doubtful; see the notes after them.", "structure": {"cell": {"a": 10.441}, "sites": [["Mg", "24d", 0, 0.25, 0.25], ["Zr", "4a", 0, 0, 0], ["S", "8c", 0.25, 0.25, 0.25], ["S", "24e", 0.2457, 0, 0]], "relaxed_in": "r²SCAN", "starting_structure": "a calculated one, made by putting other elements into a structure from the Materials Project or the Crystallography Open Database and relaxing it with the learned potential PET-OMat"}, "values": {"net_doping_per_cm3": [1e+18, 1e+19, 1e+20, 1e+21], "seebeck_coefficient_microvolt_per_K": {"300 K": [620, 422, 232, 89], "600 K": [721, 523, 327, 149], "900 K": [770, 572, 375, 184]}, "seebeck_coefficient_with_scattering_by_density_of_states_microvolt_per_K": {"300 K": [559, 362, 178, 53], "600 K": [659, 461, 268, 104], "900 K": [718, 520, 324, 146]}, "conductivity_over_relaxation_time_1e18_per_ohm_m_s": {"300 K": [0.021, 0.21, 2.1, 21], "600 K": [0.02, 0.2, 2.0, 20], "900 K": [0.02, 0.2, 2.0, 19]}, "fermi_level_below_the_valence_band_top_eV": {"300 K": [-0.12, -0.06, 0.01, 0.13], "600 K": [-0.3, -0.18, -0.05, 0.11], "900 K": [-0.5, -0.32, -0.14, 0.07]}, "conductivity_mass_in_electron_masses": {"300 K": [1.4, 1.4, 1.4, 1.4], "600 K": [1.4, 1.4, 1.4, 1.4], "900 K": [1.4, 1.4, 1.4, 1.5]}, "seebeck_mass_in_electron_masses": {"300 K": [2.7, 2.7, 2.7, 3.1], "600 K": [2.9, 2.9, 2.9, 3.0], "900 K": [2.9, 2.9, 2.9, 2.8]}, "highest_power_factor_over_relaxation_time_1e10_W_per_m_K2_s": {"300 K": 16, "600 K": 45, "900 K": 65}, "doping_at_that_power_factor_per_cm3": {"300 K": 1e+21, "600 K": 1e+21, "900 K": 1e+21}, "seebeck_coefficient_at_that_power_factor_microvolt_per_K": {"300 K": 90, "600 K": 149, "900 K": 184}, "with_a_coefficient_of_at_least_100_microvolt_per_K": {"highest_power_factor_over_relaxation_time_1e10_W_per_m_K2_s": {"300 K": 16}, "doping_at_that_power_factor_per_cm3": {"300 K": 8e+20}, "seebeck_coefficient_at_that_power_factor_microvolt_per_K": {"300 K": 101}}, "gap_of_these_bands_eV": 2.96}, "ground_state": {"method": "r²SCAN", "program": "dft", "energy_above_hull_meV_per_atom": 17, "magnetic_order": "none"}, "notes_on_the_results": {"notes": ["The bands are r²SCAN's, corrected by a fit to HSE06's own levels at 33 k-points. Near the edges the fit misses a point that is left out of it by about 2 meV, on average.", "The bands have a gap of 2.96 eV, against a gap of 2.36 eV in r²SCAN with spin–orbit coupling.", "Within 0.3 eV of their top, the valence bands have maxima at Γ (one valley, shared by 2 bands) and at Γ (one valley, 0.12 eV lower).", "The highest power factor is sought among the dopings of 10¹⁷ to 10²¹ per cm³ that give the coefficient the carriers' own sign, and leave the Fermi level within 0.5 eV of the gap. At 600 and 900 K it is still rising at one of those limits. At 300 K its coefficient is under 100 μV/K in size, so the carriers' own conduction of heat would leave a poor thermoelectric."]}, "run_times": {"this_property": ["r²SCAN+SOC single point with band energies, 3 runs (15 atoms, 3×3×3 k-mesh): from 8 s (bands at 10 k-points) to 26 s (bands at 67 k-points) on 16 vCPUs (AMD EPYC), summing to 56 s.", "r²SCAN+SOC single point with band energies (15 atoms, 3×3×3 k-mesh, bands at 3 k-points): 11 s on 4 vCPUs (AMD EPYC).", "Gaussian-process model of a hybrid's correction to the bands, 3 runs: 1 s each on 4 vCPUs, summing to 3 s.", "HSE06+SOC single point with band energies, 2 runs (15 atoms, 16 k-points, light settings): 58 s (bands at 12 k-points) and 92 s (bands at 18 k-points) on 16 vCPUs (AMD EPYC).", "BoltzTraP2, band interpolation and Boltzmann transport (15 atoms, 14 bands, 107 irreducible k-points): 6 s on 4 vCPUs (Intel Xeon).", "BoltzTraP2, band interpolation and search for valleys (15 atoms, 14 bands, 107 irreducible k-points): 3 s on 4 vCPUs (Intel Xeon).", "Together these used 56 vCPU-minutes."]}}